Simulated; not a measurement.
{"material": "amorphous SiO₂/largely crystalline HfO₂ with an oxide layer of 75% Dy and 25% Tl", "family": "dipole layers between amorphous silica and largely crystalline hafnia", "design": {"dopant": "Tl", "codopant": "Dy", "share": 75}, "added_cations_1e14_per_cm2": {"Dy": 5.44, "Tl": 1.81}, "method": "Learned potentials made this structure. NEP89 quenched the two films, and PET-MAD relaxed them, and then, with every mass set to 25 u, melted the middle of the stack at 5000 K, held it at 3200 K for 4.5 ps, cooled it to 1400 K in 9 ps and then to 100 K, and relaxed it. r²SCAN in our DFT code at 500 eV (PAW, Γ point, dipole correction) then relaxed it for up to 12 steps, towards 0.12 eV/Å. Atoms tagged 0 stayed where the potentials put them, and those tagged 2 moved as one body. The undoped stacks' and crystalline oxides' values were calculated beforehand in our DFT code, with the same PAW files. A threshold shift is the vacuum step of a blank, which is the same stack with a layer of HfO₂, less this stack's. The learned potential is poor for open 4f shells, so it melted Y in place of Dy, and only the DFT relaxation tells the two apart. There Dy is trivalent, with its 4f electrons held in the core, so their levels are left out of the gap.", "check_against_measurements": "This method missed its check: for six elements, differences between mean shifts were 0.32 V off, where 0.25 was allowed and predicting no change gives 0.44. That supports a large change's direction, and not its size. The other quantities are unchecked. Measured with Dy alone, in other stacks: about −0.25 V from a 1 nm cap, of which an unknown share reached the interface (Van Elshocht et al., Journal of Vacuum Science and Technology B 27, 209, 2009). No measured shift was compared for Tl.", "limits": "There is no silicon channel, gate metal or fixed charge, and the layer was put at the interface by hand. The potentials have no explicit long-range electrostatics. PET-MAD's energies favour large dipoles more than r²SCAN's do, so it probably exaggerates differences between layers. The slab's free faces can set its gap. The melt's height is fixed by an assumed volume for each oxide, which the added thickness mostly repeats.", "note": "This is one small glass. Its step scatters from glass to glass by 0.6 to 1.2 V, depending on the layer, so only the mean of many is a prediction. A state's shares are as our DFT code divides it among the atoms, and another division would give other shares.", "caution": "Some of these results are doubtful; see the notes after them.", "zero_of_the_shifts": "The blank only adds HfO₂ to HfO₂, which should shift nothing, yet its vacuum step lies 0.26 ± 0.05 V from that of the stack with no layer, for an unknown cause. So the zero of these shifts is unsure by about that much, and those from the blank were mostly more negative than the measured ones.", "threshold_shift_of_all_cells_V": {"mean": -0.504, "standard_error": 0.078, "cells": 124, "mean_from_the_stack_with_no_layer": -0.222}, "r2SCAN": {"vacuum_step_hafnia_less_silica_eV": -1.594, "slab_gap_eV": 3.794, "highest_filled_state_shares": {"O": 0.95, "Si": 0.0, "Hf": 0.03, "Tl": 0.0, "Dy": 0.02}, "lowest_empty_state_shares": {"O": 0.4, "Si": 0.01, "Hf": 0.08, "Tl": 0.42, "Dy": 0.08}, "threshold_shift_V": 0.618, "largest_force_left_eV_per_angstrom": 0.098, "dopants": {"Dy": {"effective_coordination_number": 5.49, "oxygen_bond_angstrom": 2.29, "share_of_its_oxygens_on_Si": 0.29, "share_of_its_oxygens_on_Hf": 0.75}, "Tl": {"effective_coordination_number": 3.96, "oxygen_bond_angstrom": 2.688, "share_of_its_oxygens_on_Si": 0.7, "share_of_its_oxygens_on_Hf": 0.2}}, "Si_O_Si_bridges": 44, "oxygens_on_one_Si": 8, "O_O_bonds": 0}, "structure_from_the_learned_potentials": {"cell_angstrom": [10.5, 10.5, 29.0], "elements": "O O O O O O Si O Si Si Si O O O O O Si Si Si O O O O O O Si Si Si O O O Si O O O O Si O O O O Si O O O O Si Si O O Si Si O O Si O O O O O Si Si Si Si O O O Si O O O Si O O Hf O O Hf O Hf O O O Hf O Hf O O O O Hf O Hf Hf Hf Hf O O O O O O Hf O O O Hf O Hf O O O O Hf O O Hf Hf O O O Hf O O Hf O Hf O O O Hf Hf O O O Hf Hf O O O O Hf O O Tl Dy Dy Dy O O O O Dy Dy Dy O O O Tl O O O", "tags": "101110011011010001010010011000100001011110010000100011110011111001010101211122122221221112212111211211222111121122221212211221122111221221112221111111111111111111", "positions_angstrom": [[7.938, 2.708, 9.571], [5.072, 6.774, 6.343], [5.33, 6.597, 9.95], [8.176, 4.136, 11.63], [1.238, 8.214, 11.796], [7.881, 7.636, 6.006], [1.552, 8.604, 6.348], [7.788, 7.577, 10.629], [4.087, 5.625, 9.715], [4.148, 9.952, 6.181], [8.11, 0.025, 11.515], [3.019, 6.399, 10.647], [2.979, 3.093, 6.25], [3.407, 2.209, 12.165], [3.766, 5.393, 8.073], [9.77, 1.144, 8.438], [4.413, 2.364, 6.482], [5.601, 9.832, 13.245], [8.202, 1.289, 8.842], [4.284, 4.142, 10.423], [1.189, 4.68, 7.832], [5.832, 3.13, 6.174], [1.655, 0.294, 11.918], [2.469, 7.542, 7.213], [9.342, 5.638, 5.285], [1.565, 6.676, 11.295], [3.237, 0.647, 11.703], [9.357, 4.074, 5.731], [6.7, 7.83, 8.197], [0.802, 9.751, 7.212], [0.716, 6.617, 9.905], [0.252, 5.694, 8.693], [4.373, 0.968, 5.634], [9.897, 6.681, 7.693], [2.63, 5.498, 5.75], [7.365, 5.326, 9.291], [3.447, 0.871, 8.635], [8.203, 1.535, 12.131], [0.642, 9.804, 9.747], [5.875, 2.859, 12.225], [1.341, 5.716, 12.569], [7.42, 2.819, 6.454], [1.883, 1.278, 8.452], [4.094, 4.495, 13.162], [0.444, 3.66, 5.644], [4.423, 2.023, 8.07], [1.805, 4.212, 6.375], [0.62, 0.262, 8.451], [6.874, 9.757, 12.235], [3.784, 10.035, 7.773], [9.432, 7.019, 6.152], [6.34, 7.835, 6.62], [4.171, 10.124, 12.534], [9.85, 4.591, 9.55], [6.877, 6.893, 9.545], [2.956, 7.909, 14.821], [8.34, 2.939, 5.045], [7.462, 1.465, 7.387], [4.63, 6.1, 15.541], [3.722, 0.543, 10.179], [4.398, 3.548, 11.928], [8.334, 4.231, 9.947], [4.509, 7.648, 15.167], [3.541, 6.37, 6.798], [8.438, 3.956, 7.13], [7.809, 0.139, 9.906], [2.795, 9.296, 5.476], [7.483, 2.942, 12.536], [5.598, 9.187, 6.056], [9.583, 9.873, 11.836], [0.24, 7.899, 5.609], [0.627, 9.631, 11.342], [7.779, 3.157, 21.936], [6.282, 9.817, 18.51], [2.456, 6.77, 19.855], [1.265, 0.529, 15.227], [7.778, 10.158, 21.937], [3.94, 1.403, 22.434], [0.813, 6.349, 18.842], [1.275, 6.652, 23.529], [7.822, 1.405, 23.894], [10.307, 6.654, 22.135], [10.306, 3.154, 22.137], [7.856, 3.174, 19.801], [2.57, 4.903, 23.905], [1.275, 3.152, 23.529], [1.143, 3.597, 18.482], [0.599, 8.693, 16.841], [8.958, 1.444, 20.3], [7.822, 4.905, 23.892], [6.53, 3.152, 23.523], [3.86, 8.27, 20.339], [9.192, 4.903, 22.421], [2.52, 3.065, 19.849], [7.882, 2.851, 16.171], [10.127, 10.491, 16.307], [0.129, 1.403, 23.949], [3.971, 3.101, 18.318], [6.779, 1.384, 16.829], [5.383, 1.402, 23.955], [6.073, 3.838, 16.323], [4.014, 1.173, 16.401], [1.276, 10.152, 23.529], [0.128, 4.904, 23.951], [2.529, 6.656, 21.947], [0.576, 4.814, 16.064], [10.299, 4.923, 17.825], [9.063, 4.872, 20.289], [4.892, 1.272, 18.294], [10.305, 10.152, 22.138], [1.197, 8.641, 19.824], [6.556, 1.641, 19.508], [5.053, 10.153, 22.142], [6.529, 6.652, 23.522], [2.57, 1.406, 23.906], [5.382, 8.402, 23.954], [4.83, 8.354, 18.575], [9.192, 1.403, 22.422], [3.781, 1.353, 20.186], [2.527, 3.157, 21.946], [7.78, 6.656, 21.936], [7.741, 6.381, 19.762], [6.515, 4.679, 19.587], [2.57, 8.405, 23.903], [3.942, 8.402, 22.432], [8.684, 8.37, 20.185], [10.207, 8.176, 18.527], [5.382, 4.902, 23.954], [7.822, 8.404, 23.891], [3.559, 6.79, 18.177], [2.083, 10.499, 19.753], [7.868, 10.372, 19.717], [0.128, 8.401, 23.951], [5.053, 3.152, 22.142], [8.573, 3.717, 17.899], [6.529, 10.151, 23.524], [9.193, 8.402, 22.421], [5.825, 0.47, 14.358], [9.082, 9.958, 18.141], [8.937, 6.598, 18.113], [5.054, 6.652, 22.14], [3.94, 4.902, 22.433], [2.527, 10.159, 21.947], [3.325, 4.956, 20.279], [8.312, 7.02, 12.776], [2.516, 5.506, 14.509], [5.056, 5.06, 17.809], [1.552, 2.464, 16.521], [2.924, 3.524, 15.293], [1.227, 1.603, 20.326], [6.25, 6.979, 18.571], [1.384, 0.549, 17.855], [6.778, 9.878, 16.097], [2.649, 9.781, 16.292], [4.835, 2.644, 14.916], [9.743, 2.005, 16.202], [7.664, 3.138, 14.133], [3.66, 10.056, 18.39], [0.507, 2.911, 12.791], [8.669, 9.777, 15.265], [5.553, 8.373, 14.053], [4.865, 8.625, 16.462]]}, "structure_after_r2SCAN": {"cell_angstrom": [10.5, 10.5, 29.0], "elements": "O O O O O O Si O Si Si Si O O O O O Si Si Si O O O O O O Si Si Si O O O Si O O O O Si O O O O Si O O O O Si Si O O Si Si O O Si O O O O O Si Si Si Si O O O Si O O O Si O O Hf O O Hf O Hf O O O Hf O Hf O O O O Hf O Hf Hf Hf Hf O O O O O O Hf O O O Hf O Hf O O O O Hf O O Hf Hf O O O Hf O O Hf O Hf O O O Hf Hf O O O Hf Hf O O O O Hf O O Tl Dy Dy Dy O O O O Dy Dy Dy O O O Tl O O O", "tags": "101110011011010001010010011000100001011110010000100011110011111001010101211122122221221112212111211211222111121122221212211221122111221221112221111111111111111111", "positions_angstrom": [[7.946, 2.726, 9.541], [5.072, 6.774, 6.343], [5.38, 6.555, 9.967], [8.14, 4.233, 11.537], [1.25, 8.283, 11.782], [7.881, 7.636, 6.006], [1.552, 8.604, 6.348], [7.813, 7.546, 10.625], [4.081, 5.681, 9.69], [4.148, 9.952, 6.181], [8.142, 0.118, 11.513], [3.046, 6.565, 10.558], [2.979, 3.093, 6.25], [3.354, 2.326, 12.122], [3.766, 5.393, 8.073], [9.77, 1.144, 8.438], [4.413, 2.364, 6.482], [5.618, 10.032, 13.175], [8.202, 1.289, 8.842], [4.157, 4.187, 10.357], [1.189, 4.68, 7.832], [5.832, 3.13, 6.174], [1.633, 0.385, 11.876], [2.469, 7.542, 7.213], [9.342, 5.638, 5.285], [1.594, 6.775, 11.226], [3.208, 0.754, 11.688], [9.357, 4.074, 5.731], [6.7, 7.83, 8.197], [0.802, 9.751, 7.212], [0.707, 6.649, 9.878], [0.252, 5.694, 8.693], [4.373, 0.968, 5.634], [9.897, 6.681, 7.693], [2.63, 5.498, 5.75], [7.404, 5.351, 9.172], [3.447, 0.871, 8.635], [8.237, 1.637, 12.103], [0.64, 9.805, 9.739], [5.863, 2.86, 11.985], [1.42, 5.787, 12.485], [7.42, 2.819, 6.454], [1.883, 1.278, 8.452], [4.248, 4.598, 13.071], [0.444, 3.66, 5.644], [4.423, 2.023, 8.07], [1.805, 4.212, 6.375], [0.62, 0.262, 8.451], [6.87, 9.875, 12.161], [3.784, 10.035, 7.773], [9.432, 7.019, 6.152], [6.34, 7.835, 6.62], [4.148, 10.262, 12.537], [9.876, 4.584, 9.547], [6.904, 6.886, 9.526], [3.013, 8.249, 14.737], [8.34, 2.939, 5.045], [7.462, 1.465, 7.387], [4.691, 6.451, 15.481], [3.73, 0.591, 10.18], [4.396, 3.606, 11.841], [8.339, 4.258, 9.874], [4.562, 7.989, 15.085], [3.541, 6.37, 6.798], [8.438, 3.956, 7.13], [7.824, 0.158, 9.908], [2.795, 9.296, 5.476], [7.436, 3.025, 12.396], [5.598, 9.187, 6.056], [9.592, 9.936, 11.837], [0.24, 7.899, 5.609], [0.628, 9.699, 11.336], [7.886, 3.698, 21.684], [6.346, 10.335, 18.333], [2.518, 7.31, 19.613], [1.38, 0.988, 14.984], [7.886, 10.699, 21.685], [4.048, 1.944, 22.181], [0.893, 6.878, 18.57], [1.382, 7.193, 23.276], [7.93, 1.946, 23.642], [10.414, 7.195, 21.883], [10.413, 3.695, 21.885], [7.978, 3.702, 19.554], [2.677, 5.444, 23.653], [1.382, 3.693, 23.277], [1.23, 4.116, 18.248], [0.679, 9.178, 16.584], [9.075, 1.962, 20.042], [7.929, 5.445, 23.64], [6.637, 3.692, 23.271], [3.926, 8.801, 20.118], [9.3, 5.444, 22.169], [2.627, 3.597, 19.603], [7.949, 3.277, 15.984], [10.204, 10.937, 15.985], [0.236, 1.944, 23.697], [4.051, 3.581, 18.094], [6.828, 1.807, 16.571], [5.49, 1.943, 23.702], [6.193, 4.284, 16.232], [4.072, 1.614, 16.22], [1.383, 10.692, 23.277], [0.236, 5.445, 23.699], [2.636, 7.197, 21.695], [0.688, 5.285, 15.817], [10.399, 5.429, 17.571], [9.179, 5.408, 20.038], [4.978, 1.749, 18.067], [10.412, 10.693, 21.886], [1.265, 9.156, 19.579], [6.69, 2.176, 19.218], [5.16, 10.693, 21.89], [6.636, 7.192, 23.27], [2.677, 1.947, 23.654], [5.489, 8.942, 23.702], [4.912, 8.86, 18.378], [9.3, 1.944, 22.169], [3.885, 1.87, 19.956], [2.635, 3.698, 21.694], [7.887, 7.197, 21.684], [7.845, 6.907, 19.515], [6.638, 5.196, 19.353], [2.677, 8.946, 23.651], [4.049, 8.943, 22.18], [8.801, 8.907, 19.929], [10.29, 8.687, 18.272], [5.49, 5.443, 23.702], [7.929, 8.945, 23.639], [3.616, 7.338, 17.957], [2.176, 11.01, 19.524], [7.979, 10.906, 19.456], [0.235, 8.942, 23.699], [5.161, 3.693, 21.89], [8.72, 4.181, 17.668], [6.637, 10.692, 23.271], [9.3, 8.943, 22.169], [5.86, 0.705, 14.239], [9.092, 10.441, 17.809], [9.017, 7.108, 17.853], [5.161, 7.192, 21.888], [4.048, 5.443, 22.181], [2.635, 10.7, 21.695], [3.437, 5.499, 20.01], [8.204, 7.088, 12.802], [2.573, 5.846, 14.42], [5.102, 5.538, 17.646], [1.618, 2.885, 16.338], [3.071, 3.97, 15.26], [1.342, 2.134, 20.08], [6.328, 7.492, 18.375], [1.439, 0.994, 17.634], [6.922, 10.265, 15.958], [2.735, 10.222, 16.089], [4.973, 3.063, 14.802], [9.818, 2.452, 15.935], [7.489, 3.361, 13.976], [3.734, 10.545, 18.178], [0.577, 3.201, 12.637], [8.752, 10.203, 14.961], [5.618, 8.563, 13.936], [4.951, 9.064, 16.286]]}, "notes_on_the_results": {"known_limit": "Where our DFT code holds a lanthanide's 4f shell in the core, it uses pslibrary's PAW files with an added f projector. That projector was set by agreement with VASP, so a repeat in VASP isn't wholly independent. "}, "run_times": ["melt and quench of 2 cells with the learned potential PET-MAD, 64 runs (162 atoms): 2,609 to 7,715 s each on 4 vCPUs (AMD EPYC, Intel Xeon).", "r²SCAN relaxation in our DFT code, 124 runs (162 atoms): 99 to 851 s each on 16 vCPUs (AMD EPYC, Intel Xeon).", "HSE06 single point in our DFT code, 4 runs (162 atoms): 441 to 795 s each on 16 vCPUs (AMD EPYC, Intel Xeon)."]}